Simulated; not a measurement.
{"formula": "Ba7In2SbN2", "space_group": "Cmmm", "property": "a calculation that gave no result", "of": {"calculation": "magnetocrystalline anisotropy", "settings": {"functional": "r2SCAN", "self-consistent": false}}, "method": {"name": "magnetocrystalline anisotropy, for the crystal as relaxed in r²SCAN+rVV10", "program": "dft"}, "caution": "The crystal's structure or ground state is in some doubt; see the notes after the results.", "structure": {"cell": {"a": 5.403, "b": 26.563, "c": 5.582}, "sites": [["Ba", "2a", 0, 0, 0], ["Ba", "4i", 0, 0.2013, 0], ["Ba", "4i", 0, 0.4041, 0], ["Ba", "4j", 0, 0.1098, 0.5], ["In", "4j", 0, 0.2888, 0.5], ["Sb", "2c", 0.5, 0, 0.5], ["N", "4i", 0, 0.1048, 0]], "relaxed_in": "r²SCAN+rVV10", "starting_structure": "a calculated one, made by putting other elements into a structure from the Materials Project or the Crystallography Open Database and relaxing it with the learned potential PET-OMat"}, "ground_state": {"method": "r²SCAN+rVV10", "program": "dft", "energy_above_hull_meV_per_atom": 38, "magnetic_order": "ferromagnetic", "kind_of_order_is_decided_in_this_method": false}, "notes_on_the_results": {"notes": ["The anisotropy is not settled, since the spins' response to spin–orbit coupling could not be solved.", "The remaining notes are on the crystal's structure and ground state.", "The magnetic order is undecided, since a rougher run with opposed spins, which are slight within the atomic spheres, ended near or below parallel spins and wasn't followed up. DFT often gives a metal weak moments that the real one lacks, so this one's may not be real."]}, "run_times": {"this_calculation": ["r²SCAN single point with force-theorem magnetic anisotropy, stopped by an error (12 atoms, 100 k-points, spin-polarised): 94 s on 16 vCPUs (AMD EPYC)."]}}